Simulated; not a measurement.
{"formula": "InP", "space_group": "F-43m", "property": "an insulator's gap by self-consistent GW, with excitons in the screening", "method": {"name": "QSGW with the vertex, starting from the crystal as relaxed in r²SCAN+rVV10", "program": "VASP 6.6.1; our DFT code", "as_run": ["QSGW with the vertex, by VASP on top of our DFT code's G₀W₀, on the structure that r²SCAN+rVV10 relaxed in our DFT code, without spin–orbit coupling or phonons. Starting from HSE06, the levels and orbitals are iterated in both G and the screening, first plainly and then with the attraction between electrons and holes in the screening."], "by_quantity": ["band gap, least direct gap: QSGW with the vertex"], "in_general": "Quasiparticle self-consistent GW, with a vertex that adds the attraction between electrons and holes to its screening, and so removes most of plain QSGW's excess. A like method missed measured gaps by 0.3 eV on average over 101 crystals (Großmann and colleagues, 2025). Spin–orbit coupling and phonons, which both narrow gaps, are left out. Our DFT code calculates the first step and VASP the further cycles. Our own scripts extrapolate the first step in plane waves and k-points, add the cycles' change, corrected for their coarse mesh, and interpolate onto denser bands."}, "notes": ["QSGW with the vertex, by VASP on top of our DFT code's G₀W₀, on the structure that r²SCAN+rVV10 relaxed in our DFT code, without spin–orbit coupling or phonons. Starting from HSE06, the levels and orbitals are iterated in both G and the screening, first plainly and then with the attraction between electrons and holes in the screening.", "The attraction between electrons and holes makes the electrons screen more strongly, and that is what narrows the gap.", "Spin–orbit coupling on In can narrow the gap by tenths of an eV or more where its p or d states form a band edge, above all a degenerate one."], "structure": {"cell": {"a": 5.886}, "sites": [["In", "4a", 0, 0, 0], ["P", "4c", 0.25, 0.25, 0.25]], "relaxed_in": "r²SCAN+rVV10", "starting_structure": "a measured one from the Crystallography Open Database"}, "values": {"band_gap_by_QSGW_with_the_vertex_in_eV": 1.45, "least_direct_gap_by_QSGW_with_the_vertex_in_eV": 1.45}, "notes_on_the_results": {"notes": ["Band gap by QSGW with the vertex: 1.45 eV, direct, at Γ.", "Between the two edge states HSE06 gives a gap of 1.42 eV, one step of GW from it gives 1.59, QSGW gives 1.62 and QSGW with the vertex gives 1.45."], "on_the_method": {"caveats": ["The vertex's step is from 27 k-points, with 9 filled bands and 41 empty ones. The numerical error is about ±0.09 eV, its largest part from the first step's extrapolations."], "uncertainty_of_the_calculation": {"band gap": "0.09 eV"}}}, "run_times": {"this_calculation": ["Our DFT code, G₀W₀@HSE06 quasiparticle energies with their ground state, 2 runs (2 atoms, 125 bands, 100 eV screening cutoff): 38 s (5×5×5 k-mesh) and 2.3 min (7×7×7 k-mesh) on 4 vCPUs (Intel Xeon).", "Our DFT code, G₀W₀@r²SCAN quasiparticle energies with their ground state, 4 runs (2 atoms, 2×2×2 k-mesh): from 2 s (125 bands, 100 eV screening cutoff) to 2.4 min (1,714 bands, 600 eV screening cutoff) on 4 vCPUs (Intel Xeon), summing to 3.4 min.", "Our DFT code, r²SCAN+rVV10 single point with band energies, 2 runs (2 atoms, 6×6×6 k-mesh): 3 s (bands at 28 k-points) and 4 s (bands at 3 k-points) on 4 vCPUs (Intel Xeon)."]}}